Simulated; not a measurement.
{"material": "Ag₃Sn with Pd on 7 of 18 Ag sites", "family": "alloyed compounds of solder joints and wire bonds", "design": {"compound": "Ag3Sn", "pad_additive": "Pd", "pad_percent": 40, "solder_additive": "none", "solder_percent": 40}, "formula": "Ag11Pd7Sn6", "started_from": "a measured structure of the plain compound (Fairhurst and Cohen, Acta Crystallographica B, 1972; Crystallography Open Database 9011118)", "space_group_of_that_start": "Pmmn", "method": "r²SCAN, at 0 K, with the cell and atoms relaxed and without spin–orbit coupling", "check_against_measurements": {"summary": "For plain compounds the change of volume passed its check against diffraction, where differences between two missed by 1.6 percentage points (root mean square, 106 crystals), or 2.1 for those of Fe and Co (19). So did an additive's effect on it in alloys without Fe or Co, missing by 0.8 in 10 series. The heat was compared with calorimetry on 52 crystals, and on 11 additions, whose effects it missed by 3.7 kJ for each mole of atoms, against a bar of 2.5, and the energy above rivals is unchecked.", "properties": {"change of volume": {"bar": "missed, with an error in an additive's effect of 1.01 percentage points in alloys with Fe or Co, the only ones that missed, against a bar of 1 and 1.7 for predicting no change", "least_change_taken_as_resolved": "2.2 percentage points"}, "heat of reaction": {"bar": "missed, with an error in a change of 11 kJ for each mole of atoms, against a bar of 8 and 27 for predicting no change", "least_change_taken_as_resolved": "11.1 kJ/mol of atoms"}}}, "warnings": "The compound is in the lowest of the ordered structures that were tried, which isn't always the one that is known, and it may form only when hot or under pressure. Most measured compounds of Cu, Ni, Fe and Co give out more heat than is calculated, so a positive heat needn't mean that one doesn't form. The rivals are the elements and a list of binary compounds, calculated in the same way, with no solid solutions or ternary compounds. Phonons aren't tested.", "volume_change_on_forming_from_the_solid_elements_percent": -8.01, "heat_of_formation_kJ_per_mole_of_atoms": -23.44, "energy_above_its_rivals_kJ_per_mole_of_atoms": 6.65, "rivals_lowest_mixture_by_shares_of_the_atoms": {"Ag": 0.458, "Pd2Sn": 0.125, "PdSn": 0.417}, "largest_move_of_an_atom_on_relaxing_angstrom": 0.61, "largest_strain_of_the_cells_shape_percent": 9.4, "passes_the_test_of_stability": false, "test_of_stability": "On relaxing, no atom moves by over 0.6 Å and the cell's shape strains by at most 12%. The crystal also lies at most 5 kJ for each mole of atoms above its rivals, or, if the compound without additives already lies above its own rivals, at most 5 kJ more than that.", "volume_cubic_angstrom_per_atom": 17.631, "density_g_per_cm3": 10.375, "structure_before_relaxing": {"cell_angstrom": [[6.9485, 0.0, 0.0], [3.193, 6.8247, 0.0], [0.5625, 1.5536, 8.9519]], "symbols": ["Ag", "Ag", "Ag", "Pd", "Ag", "Pd", "Sn", "Sn", "Ag", "Ag", "Pd", "Pd", "Ag", "Pd", "Sn", "Sn", "Ag", "Ag", "Pd", "Ag", "Pd", "Ag", "Sn", "Sn"], "fractional_positions": [[0.88513, 0.05743, 0.94257], [0.11487, 0.44257, 0.05743], [0.30793, 0.72103, 0.02897], [0.35873, 0.44563, 0.30437], [0.4746, 0.3877, 0.8623], [0.5254, 0.1123, 0.1377], [0.72087, 0.38957, 0.11043], [0.27913, 0.11043, 0.88957], [0.5518, 0.7241, 0.2759], [0.78153, 0.10923, 0.39077], [0.9746, 0.3877, 0.3623], [0.0254, 0.1123, 0.6377], [0.14127, 0.05437, 0.19563], [0.19207, 0.77897, 0.47103], [0.38753, 0.05623, 0.44377], [0.9458, 0.7771, 0.2229], [0.21847, 0.39077, 0.60923], [0.4482, 0.7759, 0.7241], [0.64127, 0.05437, 0.69563], [0.69207, 0.77897, 0.97103], [0.80793, 0.72103, 0.52897], [0.85873, 0.44563, 0.80437], [0.0542, 0.7229, 0.7771], [0.61247, 0.44377, 0.55623]]}, "structure_after_relaxing": {"cell_angstrom": [[6.6446, 0.1339, -0.2488], [3.1841, 7.2967, 0.2866], [0.2565, 2.1812, 8.9176]], "symbols": ["Ag", "Ag", "Ag", "Pd", "Ag", "Pd", "Sn", "Sn", "Ag", "Ag", "Pd", "Pd", "Ag", "Pd", "Sn", "Sn", "Ag", "Ag", "Pd", "Ag", "Pd", "Ag", "Sn", "Sn"], "fractional_positions": [[0.83115, 0.09049, 0.92742], [0.18338, 0.39034, 0.06835], [0.23549, 0.7392, 0.00773], [0.39641, 0.41233, 0.32511], [0.42517, 0.44488, 0.81647], [0.58513, 0.05149, 0.178], [0.67112, 0.38499, 0.10285], [0.33794, 0.09087, 0.91026], [0.52197, 0.71842, 0.24758], [0.83041, 0.07938, 0.41675], [0.94731, 0.39339, 0.32365], [0.06, 0.113, 0.66755], [0.11434, 0.05084, 0.18115], [0.26687, 0.75452, 0.49923], [0.34526, 0.0805, 0.43472], [0.9937, 0.73346, 0.27892], [0.15796, 0.43195, 0.58291], [0.4772, 0.78878, 0.7558], [0.57872, 0.11229, 0.66886], [0.77992, 0.73327, 1.00314], [0.72998, 0.7498, 0.50914], [0.88109, 0.44523, 0.82017], [-0.01444, 0.78682, 0.72423], [0.664, 0.42376, 0.55005]]}, "additives_sites": "One ordered arrangement, the lowest that the learned potential PET-MAD found on relaxing candidates. It also gave the starting volume.", "unused_percentage": "Where the design's additive is \"none\", nothing is added, and the percentage beside it has no effect.", "run_times": ["search of arrangements with the learned potential PET-MAD (24 atoms): 93 s on 16 vCPUs (AMD EPYC).", "r²SCAN relaxation of the cell (24 atoms): 1,147 s on 16 vCPUs (AMD EPYC).", "r²SCAN relaxation of the cell (24 atoms): 1,201 s on 60 vCPUs (AMD EPYC).", "r²SCAN bands in the DFT code (24 atoms): 119 s on 60 vCPUs (AMD EPYC)."]}